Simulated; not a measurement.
{"formula": "Hf3Mn2Rh", "space_group": "P4/mmm", "property": "electric field gradients and quadrupole couplings", "method": {"name": "r²SCAN", "program": "dft", "known_error": "In our tests on 74 crystals, none a known magnet or with a U, 83 quadrupole couplings lay typically 10% from the measured ones, but small ones can be far off, and in four salts with nearly degenerate d orbitals Fe's Mössbauer splittings were mostly 1.6 to 3 times too large."}, "notes": ["The gradients are for atoms at rest. Vzz is the tensor's principal value of largest size. A coupling is the size of eQVzz/h, for the isotope's tabulated quadrupole moment Q (Stone, IAEA, INDC(NDS)-0833, 2021). A site's number counts its element's sites in the structure's order.", "Spin–orbit coupling is left out, which can move the gradients at and beside Hf. In our tests it moved some heavy elements' by next to nothing, and Bi's in Bi₂Se₃ by over half.", "The gradients are those of the magnetic state, whose order, uneven filling of the orbitals or slight distortion can give a site a gradient or an asymmetry that the structure's symmetry forbids. Where it makes a site's atoms differ, the largest is given. An NQR line leaves out the hyperfine field of that order, which would split it.", "The remaining notes are on the crystal's structure and ground state.", "r²SCAN can give a metal moments that are too large, or that the real one lacks, and can choose the wrong order."], "caution": "Some of these results are doubtful; see the notes after them.", "values": {"sites": {"Hf1": {"Vzz_1e21_V_per_m2": -3.81, "asymmetry": 0.0, "isotope": "177Hf", "quadrupole_coupling_size_MHz": 310, "highest_NQR_line_MHz": 66.4}, "Hf2": {"Vzz_1e21_V_per_m2": 1.76, "asymmetry": 0.0, "isotope": "177Hf", "quadrupole_coupling_size_MHz": 143, "highest_NQR_line_MHz": 30.7}, "Mn": {"Vzz_1e21_V_per_m2": 2.07, "asymmetry": 0.0, "Vzz_axis": "along c", "isotope": "55Mn", "quadrupole_coupling_size_MHz": 16.5, "highest_NQR_line_MHz": 4.96}, "Rh": {"Vzz_1e21_V_per_m2": -5.38, "asymmetry": 0.0}}}, "structure": {"cell": {"a": 3.18, "c": 9.552}, "sites": [["Hf", "1a", 0, 0, 0], ["Hf", "2g", 0, 0, 0.3238], ["Mn", "2h", 0.5, 0.5, 0.1678], ["Rh", "1d", 0.5, 0.5, 0.5]], "relaxed_in": "r²SCAN", "starting_structure": "a calculated one from the Alexandria database"}, "ground_state": {"method": "r²SCAN", "program": "dft", "energy_above_hull_meV_per_atom": 77, "magnetic_order": "ferromagnetic", "kind_of_order_is_decided_in_this_method": false}, "notes_on_the_results": {"notes": ["By Löwdin's projections, Mn's d orbitals hold 5.99 electrons, and dxy + dx²−y² − (dxz + dyz)/2 − dz² is 0.00, with z along the axis of Vzz. These counts move charge from anions to cations, so they compare only between sites with like neighbours, and to about 0.03 electron. A positive imbalance makes Vzz more positive, but uneven p orbitals, which aren't counted, often outweigh it.", "At Hf1, Hf2 and Rh, a coarser mesh of k-points may change the gradient by up to a quarter, or by 0.04 × 10²¹ V/m² where it is small.", "The remaining notes are on the crystal's structure and ground state.", "The magnetic order is undecided, since the lowest states are too close to rank with confidence."]}, "run_times": {"this_property": ["r²SCAN single point with electric field gradients, 2 runs (6 atoms, spin-polarised): 40 s (1,960 k-points) and 78 s (3,888 k-points) on 16 vCPUs (AMD EPYC).", "r²SCAN single point (6 atoms, 1,024 k-points, spin-polarised): 94 s on 4 vCPUs (AMD EPYC).", "Together these used 38 vCPU-minutes."]}}